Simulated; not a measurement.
{"formula": "Sr2Ag2Ge", "space_group": "C2/c", "property": "electric field gradients and quadrupole couplings", "method": {"name": "r²SCAN", "program": "dft", "known_error": "In our tests on 74 crystals, 83 quadrupole couplings of various elements lay typically 10% from the measured ones, and within 25% four times in five, though small ones can be far off."}, "notes": ["The gradients are for atoms at rest. Vzz is the tensor's principal value of largest size. A coupling is the size of eQVzz/h, for the isotope's tabulated quadrupole moment Q (Stone, IAEA, INDC(NDS)-0833, 2021)."], "caution": "Some of these results are doubtful; see the notes after them.", "structure": {"cell": {"a": 10.248, "b": 5.998, "c": 8.678, "beta": 104.78}, "sites": [["Sr", "8f", 0.1522, 0.1344, 0.1531], ["Ag", "8f", 0.1297, 0.374, 0.4944], ["Ge", "4e", 0, 0.67, 0.25]], "relaxed_in": "r²SCAN", "starting_structure": "a guess, made by putting other elements into a known structure and scaling its cell"}, "values": {"sites": {"Sr": {"Vzz_1e21_V_per_m2": 2.38, "asymmetry": 0.73, "isotope": "87Sr", "quadrupole_coupling_size_MHz": 17.6, "highest_NQR_line_MHz": 2.79}, "Ag": {"Vzz_1e21_V_per_m2": 18.6, "asymmetry": 0.17}, "Ge": {"Vzz_1e21_V_per_m2": 3.44, "asymmetry": 0.72, "Vzz_axis": "along c", "isotope": "73Ge", "quadrupole_coupling_size_MHz": 16.3, "highest_NQR_line_MHz": 2.6}}}, "ground_state": {"method": "r²SCAN", "program": "dft", "energy_above_hull_meV_per_atom": 75, "magnetic_order": "none"}, "notes_on_the_results": {"notes": ["By Löwdin's projections, Ge's p orbital along the axis of Vzz holds 1.10 electrons, and the two across it 1.13 each on average. These counts move charge from anions to cations, so they compare only between sites with like neighbours, and to about 0.03 electron. In our tests an imbalance of under 0.2 electron followed the gradient poorly.", "At Sr and Ag, a coarser mesh of k-points may change the gradient by up to a quarter, or by 0.04 × 10²¹ V/m² where it is small."]}, "run_times": {"this_property": ["r²SCAN single point with electric field gradients, 2 runs (10 atoms): 30 s (726 k-points) and 36 s (1,568 k-points) on 16 vCPUs (AMD EPYC).", "r²SCAN single point (10 atoms, 405 k-points): 21 s on 16 vCPUs (AMD EPYC).", "Together these used 23 vCPU-minutes."]}}